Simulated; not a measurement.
{"formula": "HgInCl", "space_group": "I4/mmm", "property": "plasma frequency and Fermi velocity", "method": {"name": "r²SCAN+rVV10", "program": "The DFT code and BoltzTraP2 26.3.1", "known_error": "In our tests on 28 metals, its plasma frequencies missed the measured ones by 13% in the median and were mostly too high, most of all in the magnets Fe and FeSn, at 1.7 and 2.6 times the measured."}, "notes": ["BoltzTraP2 interpolated the bands from 928 irreducible k-points. The sums over the Fermi surface are at 300 K, without spin–orbit coupling. The plasma frequency is Drude's, unscreened. All electrons are taken to have one mean free path λ, which isn't calculated. Correlations that make electrons heavier are left out."], "structure": {"cell": {"a": 4.298, "c": 17.833}, "sites": [["Hg", "4c", 0, 0.5, 0], ["In", "4e", 0, 0, 0.1526], ["Cl", "4e", 0, 0, 0.3112]], "relaxed_in": "r²SCAN+rVV10", "starting_structure": "a calculated one from the Alexandria database"}, "values": {"plasma_frequency_eV": 2.41, "rms_fermi_velocity_1e5_m_per_s": 9.52, "resistivity_times_mean_free_path_1e-16_ohm_m2": 86.3, "lowest_plasma_frequency_eV": 0.91, "highest_plasma_frequency_eV": 2.88, "resistivity_times_mean_free_path_along_best_axis_1e-16_ohm_m2": 62.6, "resistivity_times_mean_free_path_along_worst_axis_1e-16_ohm_m2": 351}, "ground_state": {"method": "r²SCAN+rVV10", "program": "dft", "energy_above_hull_meV_per_atom": 33, "magnetic_order": "none"}, "notes_on_the_results": {"notes": ["The plasma frequency is 2.88 eV in the ab plane and 0.91 along c, with a root mean square of 2.41. On their own k-mesh, these sums have 0.067 states per eV and atom at the Fermi level.", "The resistivity times λ is 62.6 × 10⁻¹⁶ Ω m² in the ab plane and 351 along c, with a harmonic mean of 86.3.", "The remaining notes are on the crystal's structure and ground state.", "The crystal's relaxation began in space group C2/m with 6 atoms in the primitive cell, and ended within 0.03 Å of the higher symmetry of space group I4/mmm."]}, "run_times": {"this_property": ["r²SCAN+rVV10 single point with band energies, 5 runs (6 atoms, 243 k-points): from 7 s (bands at 320 k-points) to 13 s (bands at 138 k-points) on 16 vCPUs, summing to 48 s.", "BoltzTraP2, band interpolation and Boltzmann transport, 3 runs (6 atoms, 3 bands): from 5 s (138 irreducible k-points) to 9 s (928 irreducible k-points) on 4 vCPUs (AMD EPYC), summing to 19 s.", "Together these used 14 vCPU-minutes."]}}